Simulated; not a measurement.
{"material": "amorphous Si₆₄Zr₂₃B₁₃ oxide", "family": "silicate glasses and oxynitrides", "design": {"base": "Si", "second": "B", "second_percent": 13, "third": "Zr", "third_percent": 23, "fourth": null, "fourth_percent": 0, "nitrogen": 0}, "nominal_atomic_percent": {"B": 4.43, "O": 65.93, "Si": 21.81, "Zr": 7.84}, "method": "One cell of this glass, which learned potentials quenched from the melt and DFT then relaxed. One cell's values scatter about the glass's. Springs kept the hot anions from pairing. So fast a quench leaves more disorder than a real glass has, and the composition may really crystallise or unmix. VASP then calculated the cells in r²SCAN+rVV10 at one k-point, without spin. A cell counts as relaxed if no force is over 0.15 eV/Å. A learned potential proposes how the ions follow a strain or a field, and directions in which it slides are pinned. That can leave one cell's modulus a fifth too high. The moduli are Voigt's averages, an upper bound. Neighbours are counted within 1.32 times the cation's usual distance to its three nearest anions, and their means are over the cations. The mean bond length averages each kind of bond's median. The formation energy is from the elements' crystals and molecules, whose runs had their own cutoff and k-meshes, with no correction. The electrons' responses are plain r²SCAN's. The spectrum is of independent electrons on a finer mesh, with the empty bands raised by HSE06's shift. Tauc's line is fitted where α is 30,000 to 200,000 per cm, and no gap is given where it ends well below the cells' lowest transitions. The index is at 633 nm, from ε∞ in a finite field, with that spectrum's dispersion.", "check_against_measurements": {"summary": "Against measurements on dense films and bulk glasses of oxides and oxynitrides, this method's mean error, and its root-mean-square error in a change, were: density 1% low and 5% (45 cases); Young's modulus 18% low and 21% (29 cases); index 1% high and 3% (34 cases); dielectric constant κ 3% low and 37% (76 cases); Tauc gap 13% low and 23% (31 cases, and 1 with no value). Over amorphous materials of all sorts, they were 1% high and 2% for 50 bond lengths, and 1% high and 13% for 53 coordination numbers. No formation energy or thermal conductivity was compared.", "properties": {"density": {"bar": "met", "least_change_taken_as_resolved": "12%"}, "Young's modulus": {"bar": "missed, with an error in a change of 21% (23% among films), against a bar of 11% and 64% for predicting no change", "least_change_taken_as_resolved": "26%"}, "refractive index": {"bar": "missed, with an error in a change of 4.1% among films, against a bar of 3.5% and 19% for predicting no change", "least_change_taken_as_resolved": "7%"}, "dielectric constant κ": {"bar": "missed, with an error in a change of 37% (45% among films), against a bar of 15% and 90% for predicting no change", "least_change_taken_as_resolved": "57%"}, "Tauc gap": {"bar": "missed, with an error in a change of 23%, against a bar of 9% and 39% for predicting no change", "least_change_taken_as_resolved": "26%"}, "mean bond length": {"bar": "missed, with an error in a change of 2.7% among films, against a bar of 2% and 22% for predicting no change", "least_change_taken_as_resolved": "4%"}, "mean coordination number": {"bar": "missed, with an error in a change of 13% (15% among films), against a bar of 10% and 69% for predicting no change", "least_change_taken_as_resolved": "17%"}}}, "atoms_in_the_cell": {"B": 4, "O": 66, "Si": 22, "Zr": 8}, "density_g_per_cm3": 2.974, "youngs_modulus_gpa": 78.387, "mean_coordination": 4.265, "mean_bond_length_angstrom": 1.743, "formation_energy_ev_per_atom": -3.062, "static_dielectric_constant": 6.78, "refractive_index": 1.644, "tauc_gap_ev": 5.997, "bulk_modulus_gpa": 49.747, "shear_modulus_gpa": 31.675, "electronic_dielectric_constant": 2.655, "hse06_gap_between_levels_at_gamma_ev": 5.107, "failures": [], "structure_from_the_learned_potential": {"cubic_cell_side_angstrom": 11.161, "positions_angstrom": {"B": [[2.988, 2.504, 5.666], [7.372, 7.727, 6.707], [6.334, 0.764, 2.16], [7.989, 6.636, 0.632]], "O": [[2.578, 1.279, 5.26], [11.148, 7.648, 10.026], [2.258, 0.196, 0.349], [1.556, 7.635, 5.698], [9.187, 0.631, 10.131], [3.698, 2.667, 6.847], [7.583, 3.018, 0.635], [7.041, 1.632, 2.983], [5.084, 7.751, 9.372], [7.804, 11.035, 4.871], [8.676, 4.617, 6.106], [4.135, 9.74, 2.376], [8.461, 4.878, 10.034], [2.934, 8.828, 10.328], [10.678, 0.248, 1.669], [5.231, 3.694, 2.225], [2.523, 4.859, 2.627], [9.908, 9.539, 3.278], [3.663, 2.596, 0.281], [3.611, 5.311, 0.296], [7.47, 5.779, 1.579], [11.051, 3.867, 8.826], [10.679, 6.3, 6.829], [5.249, 0.582, 4.503], [2.939, 6.383, 9.168], [2.222, 7.228, 1.432], [9.067, 3.648, 3.187], [7.95, 2.623, 9.187], [3.025, 2.229, 2.748], [1.193, 2.316, 10.635], [10.639, 5.394, 1.934], [6.435, 8.477, 3.277], [10.619, 5.384, 4.435], [5.14, 1.104, 1.621], [7.366, 7.422, 5.364], [7.509, 9.101, 6.903], [0.294, 10.297, 9.861], [6.585, 4.853, 4.423], [2.702, 3.614, 4.919], [9.971, 1.676, 7.774], [1.382, 2.064, 7.743], [7.143, 6.945, 10.658], [0.808, 5.104, 10.95], [0.483, 8.684, 7.728], [7.825, 0.173, 7.977], [3.293, 9.577, 5.276], [3.297, 1.309, 9.242], [5.638, 8.718, 0.627], [9.352, 9.207, 8.765], [6.937, 9.479, 9.604], [4.238, 7.164, 5.454], [4.524, 6.535, 2.553], [7.124, 2.442, 5.422], [2.839, 3.85, 9.128], [10.083, 3.001, 11.009], [6.741, 10.638, 2.044], [7.308, 6.921, 7.755], [6.381, 4.347, 7.091], [0.431, 8.964, 1.287], [1.551, 10.341, 3.01], [11.041, 3.654, 6.28], [5.194, 4.879, 9.545], [0.564, 3.282, 3.219], [10.046, 8.55, 5.68], [3.285, 8.441, 7.615], [9.153, 7.274, 0.741]], "Si": [[0.283, 3.751, 10.382], [3.485, 7.901, 9.116], [6.79, 1.101, 4.573], [3.63, 5.088, 9.855], [0.1, 7.789, 6.444], [8.514, 3.368, 10.561], [11.125, 2.797, 7.621], [2.874, 2.505, 8.213], [10.91, 8.946, 9.143], [3.069, 8.17, 6.03], [6.233, 8.251, 10.367], [10.493, 4.391, 3.144], [3.251, 5.976, 1.714], [7.189, 4.045, 5.751], [10.232, 5.022, 5.94], [2.703, 1.53, 10.732], [7.921, 9.762, 8.363], [8.719, 1.27, 8.724], [0.014, 10.073, 2.451], [5.724, 9.361, 2.099], [2.151, 3.501, 3.39], [4.318, 2.509, 1.747]], "Zr": [[11.149, 6.847, 0.684], [10.955, 0.663, 10.974], [2.487, 9.319, 1.034], [5.645, 6.726, 4.168], [8.497, 9.202, 4.632], [7.271, 3.968, 2.356], [6.915, 5.274, 8.777], [3.334, 11.068, 4.085]]}}, "structure_relaxed_by_dft": {"cubic_cell_side_angstrom": 11.096, "positions_angstrom": {"B": [[2.996, 2.489, 5.643], [7.319, 7.669, 6.688], [6.33, 0.76, 2.124], [7.933, 6.62, 0.684]], "O": [[2.536, 1.275, 5.249], [11.005, 7.627, 9.953], [2.277, 0.191, 0.392], [1.543, 7.588, 5.63], [9.068, 0.669, 10.068], [3.733, 2.631, 6.811], [7.531, 2.985, 0.63], [7.027, 1.623, 2.964], [5.056, 7.707, 9.297], [7.771, 10.962, 4.846], [8.639, 4.58, 6.127], [4.115, 9.706, 2.369], [8.489, 4.904, 10.067], [2.884, 8.76, 10.251], [10.592, 0.279, 1.688], [5.183, 3.675, 2.27], [2.496, 4.792, 2.568], [9.831, 9.447, 3.249], [3.628, 2.612, 0.291], [3.605, 5.309, 0.271], [7.405, 5.767, 1.637], [10.977, 3.808, 8.76], [10.65, 6.249, 6.815], [5.218, 0.601, 4.457], [2.927, 6.33, 9.054], [2.169, 7.179, 1.437], [9.005, 3.584, 3.206], [7.931, 2.716, 9.096], [3.01, 2.168, 2.75], [1.199, 2.284, 10.56], [10.553, 5.299, 1.869], [6.403, 8.425, 3.266], [10.532, 5.37, 4.394], [5.144, 1.106, 1.571], [7.319, 7.334, 5.35], [7.378, 9.055, 6.861], [0.283, 10.28, 9.802], [6.571, 4.799, 4.396], [2.725, 3.61, 4.894], [9.902, 1.638, 7.693], [1.4, 2.019, 7.689], [7.107, 6.906, 10.628], [0.833, 5.092, 10.855], [0.5, 8.66, 7.675], [7.685, 0.235, 7.916], [3.31, 9.506, 5.201], [3.315, 1.267, 9.2], [5.563, 8.655, 0.621], [9.287, 9.241, 8.636], [6.898, 9.445, 9.57], [4.223, 7.081, 5.438], [4.483, 6.506, 2.537], [7.11, 2.414, 5.422], [2.838, 3.805, 9.071], [10.055, 2.968, 10.964], [6.731, 10.565, 2.005], [7.323, 6.876, 7.751], [6.316, 4.33, 7.056], [0.418, 8.936, 1.26], [1.527, 10.281, 3.011], [11.007, 3.611, 6.209], [5.202, 4.842, 9.493], [0.554, 3.236, 3.232], [9.951, 8.475, 5.663], [3.266, 8.424, 7.546], [9.087, 7.282, 0.822]], "Si": [[0.311, 3.729, 10.308], [3.459, 7.855, 9.033], [6.764, 1.094, 4.553], [3.629, 5.056, 9.773], [0.101, 7.744, 6.405], [8.496, 3.374, 10.53], [11.077, 2.745, 7.547], [2.894, 2.455, 8.164], [10.824, 8.939, 9.065], [3.056, 8.114, 5.971], [6.194, 8.2, 10.304], [10.422, 4.344, 3.123], [3.217, 5.94, 1.693], [7.156, 4.014, 5.741], [10.193, 4.989, 5.912], [2.706, 1.509, 10.68], [7.825, 9.755, 8.29], [8.628, 1.306, 8.647], [11.092, 10.022, 2.444], [5.692, 9.306, 2.085], [2.141, 3.461, 3.381], [4.296, 2.486, 1.748]], "Zr": [[11.068, 6.816, 0.664], [10.837, 0.694, 10.923], [2.475, 9.262, 1.02], [5.621, 6.662, 4.144], [8.414, 9.119, 4.589], [7.222, 3.93, 2.366], [6.939, 5.211, 8.743], [3.294, 11.027, 4.046]]}}, "run_times": ["melt and quench on the learned potential PET-MAD-S 1.6 (with VASP's single points, to correct its pressure), 6 runs (99 to 100 atoms): 6,060 to 8,789 s each on 4 vCPUs (AMD EPYC).", "r²SCAN+rVV10 relaxation in VASP, 6 runs (99 to 100 atoms): 344 to 1,325 s each on 16 vCPUs (AMD EPYC, Intel Xeon).", "r²SCAN response to a field in VASP, 4 runs (99 to 100 atoms): 915 to 2,468 s each on 16 vCPUs (AMD EPYC, Intel Xeon).", "r²SCAN response to a field in VASP (again, by damped steps, as the Born charges had missed their sum rule), 2 runs (99 to 100 atoms): 2,139 to 2,649 s each on 16 vCPUs (AMD EPYC).", "r²SCAN+rVV10 force constants in VASP, 4 runs (99 to 100 atoms): 369 to 708 s each on 16 vCPUs (AMD EPYC, Intel Xeon).", "r²SCAN+rVV10 elastic constants in VASP, 6 runs (99 to 100 atoms): 882 to 1,860 s each on 16 vCPUs (AMD EPYC, Intel Xeon).", "HSE06 levels in VASP, 4 runs (99 to 100 atoms): 175 to 199 s each on 16 vCPUs (AMD EPYC).", "r²SCAN optical spectrum in VASP, 4 runs (99 to 100 atoms): 356 to 986 s each on 16 vCPUs (AMD EPYC, Intel Xeon)."]}